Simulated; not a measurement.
{"formula": "Cu2ZnSiSe4", "space_group": "Pmn2_1", "property": "core-level binding energy in X-ray photoemission", "of": {"line": "Se 3d5/2"}, "method": {"name": "HSE06 without the valence electrons' spin–orbit coupling, with a core electron taken out of one atom in a supercell of 32 atoms, and the valence electrons relaxed (ΔSCF)", "program": "dft", "known_error": "In our tests without moments, this calculation in HSE06 put 15 measured lines of elements past Ti too low by 0.4 to 2.8 eV, so only differences between one element's crystals should be set against measurements."}, "notes": ["The hole leaves the supercell charged. The DFT code adds 0.30 eV for its periodic images, with the electrons' permittivity of 7.7 to 8.3 that it gives in r²SCAN.", "Counted from the valence band's top, an energy tells as much of that top as of the atom's charge, and a spectrum that is counted from the Fermi level would lie higher.", "The sites of Se are numbered as the structure lists them, and a value without a site is the mean over its atoms.", "The energies are the calculation's own, with no measured line to set their scale. In the supercell, the DFT code's search for a lower state of the electrons was off. Satellites, vibrations and surfaces are left out.", "The remaining notes are on the crystal's structure and ground state.", "r²SCAN puts Cu's and Ag's filled d levels too high, so such a compound's gap is typically 0.6 to 1.1 eV too narrow, and can close."], "values": {"binding_energy_from_the_valence_band_top_eV": 53.59, "binding_energy_from_the_valence_band_top_by_site_eV": {"Se1": 53.59, "Se2": 53.57, "Se3": 53.61}, "counted_from": "the valence band's top"}, "structure": {"cell": {"a": 7.738, "b": 6.772, "c": 6.452}, "sites": [["Cu", "4b", 0.2478, 0.1732, 0], ["Zn", "2a", 0, 0.3484, 0.4899], ["Si", "2a", 0, 0.6688, 0.99], ["Se", "2a", 0, 0.3494, 0.8726], ["Se", "2a", 0, 0.6813, 0.3472], ["Se", "4b", 0.2399, 0.8369, 0.8704]], "relaxed_in": "r²SCAN", "starting_structure": "a calculated one from the Materials Project"}, "ground_state": {"method": "r²SCAN", "program": "dft", "energy_above_hull_meV_per_atom": 4, "magnetic_order": "none"}, "notes_on_the_results": {"notes": ["The same calculation in plain r²SCAN gives a mean of 55.15 eV. Part of that difference is the core's own, and alike in all of the element's crystals."]}, "run_times": {"this_property": ["HSE06 single point (16 atoms, 32 k-points): 1.8 min on 16 vCPUs (AMD EPYC).", "r²SCAN DFPT permittivity and Born charges with their ground state (16 atoms, 96 k-points, 1,440-point k-mesh for the field's response in a reduced basis): 8.5 min on 16 vCPUs (AMD EPYC).", "pydefect, image-charge correction: 2 s on 4 vCPUs (Intel Xeon).", "HSE06 ΔSCF core-level binding energy from a ground state and a spin-polarised core-hole run, 3 runs (32 atoms, 16 k-points): 13 to 25 min each on 32 vCPUs (AMD EPYC), summing to 53 min.", "r²SCAN single point (16 atoms, 32 k-points): 29 s on 4 vCPUs (AMD EPYC).", "r²SCAN ΔSCF core-level binding energy from a ground state and a spin-polarised core-hole run, 3 runs (32 atoms, 16 k-points): 50 to 70 s each on 16 vCPUs (AMD EPYC), summing to 2.9 min.", "Together these used 32 vCPU-hours."]}}